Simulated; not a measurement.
{"formula": "Dy2O3", "space_group": "C2/m", "property": "point defect", "of": {"defect": "Dy vacancy", "site": ["Dy", "4i", 0.1907, 0, 0.1373]}, "method": {"name": "HSE06 supercell at one k-point, with the atoms held where r²SCAN left them after a search in PBEsol, and corrected for its size", "program": "VASP 6.6.1, with our DFT code for the band gap and the permittivities, and pydefect 0.10.1 for the correction", "known_error": "This sort of defect wasn't checked systematically, but donors' levels deeper than 0.1 eV were 0.3 eV from measured ones on average, and anion vacancies' 0.5 eV; it binds localised holes less deeply than our study in r²SCAN, by up to 2 eV in the widest gaps."}, "notes": ["At a charge of −1 or above, the vacancy's holes can bond the anions around it in many ways. So further starting structures brought those anions together, or moved one towards the empty site. The most promising new structures, if any, were also relaxed in r²SCAN, and count where it finds them clearly lower. A still lower one isn't ruled out.", "Only the nearest neighbours are listed, so longer bonds may be left out.", "The remaining notes are on the crystal's structure and ground state.", "Dy is calculated as trivalent, with its 4f electrons held in the core, so their moment and levels are left out. Its PAW file is pslibrary's, regenerated with an added f projector that was set by agreement with VASP.", "The gap in r²SCAN is usually too narrow, but the 4f levels that are left out, above all Pr's and Tb's, can really lie inside a wide gap, and make the real one narrower still."], "caution": "Some of these results are doubtful; see the notes after them.", "values": {"host_band_gap_eV": 5.56, "stable_charges": null, "transition_levels": [{"charges": "+3/+2", "above_valence_band_eV": null, "below_conduction_band_eV": null}, {"charges": "+2/-1", "above_valence_band_eV": null, "below_conduction_band_eV": null}, {"charges": "-1/-2", "above_valence_band_eV": 1.33, "below_conduction_band_eV": 4.23}, {"charges": "-2/-3", "above_valence_band_eV": 1.4, "below_conduction_band_eV": 4.15}]}, "structure": {"cell": {"a": 13.91, "b": 3.486, "c": 8.596, "beta": 100.07}, "sites": [["Dy", "4i", 0.135, 0, 0.487], ["Dy", "4i", 0.1907, 0, 0.1373], ["Dy", "4i", 0.4669, 0, 0.1869], ["O", "2a", 0, 0, 0], ["O", "4i", 0.0287, 0, 0.6564], ["O", "4i", 0.2941, 0, 0.3764], ["O", "4i", 0.3251, 0, 0.0299], ["O", "4i", 0.3721, 0, 0.7175]], "relaxed_in": "r²SCAN", "starting_structure": "a calculated one from the Open Quantum Materials Database"}, "ground_state": {"method": "r²SCAN", "program": "our DFT code", "energy_above_hull_meV_per_atom": 27, "magnetic_order_without_4f_moments": "none"}, "notes_on_the_results": {"notes": ["Charges from +3 to −3 were calculated, in a supercell of 75 atoms whose images lie 10.2 Å apart. There, at one mean-value k-point, away from Γ, VASP relaxed 70 defect structures with PBEsol, and then, with r²SCAN, the best at each charge that the defect held. A relaxation stops, often at its first step in the second functional, once it is predicted to gain under 4 meV more in the first or 8 meV in the second, and that gain is counted. One that runs out of steps may have up to 50 meV left. The size correction (after Kumagai and Oba) uses a static permittivity of 18 to 28 by axis. Of three sites it is on the one that is lowest at a charge of −3, by 0.00 and 0.07 eV in PBEsol. Its other charges were started only there, and on another site its levels may differ.", "VASP then ran HSE06 on five of the defect's structures and on the perfect cell, with the atoms held. Those are the states that were stable in r²SCAN or might become so, and the hybrid hasn't tested any other charge. The valence-band top is the perfect cell's highest level, moved by r²SCAN's step from its k-point to the true top, and the gap of 5.6 eV is HSE06's by our DFT code. The 4f electrons of Dy are held in the core, so any band edge, level or trapping that they would bring is left out.", "As the Fermi level rises through the gap, the defect's charge seems to go from +3 to +2, then −1, then −2, then −3. (+3/+2) isn't settled, and came out 0.77 eV above the valence-band top and 4.79 eV below the conduction-band bottom. (+2/−1) isn't settled: at a charge of +1, a further electron may well be held like the one before it, but this method can't show by how much. The charge of +2 may not be stable at all, since the state at a charge of 0 may lie lower. The charge of −1 may not be stable at all, since the state at a charge of +1 may lie lower. (−1/−2) lies 1.33 eV above the valence-band top and 4.23 eV below the conduction-band bottom. (−2/−3) lies 1.40 eV above the valence-band top and 4.15 eV below the conduction-band bottom.", "Counting from the valence-band top, the study from r²SCAN's energies, in the same gap, has (+3/+2) at 0.66 eV; (+2/−2) unsettled at 0.99 eV; (−2/−3) at 1.71 eV. That study's energy at a charge of −2 isn't plain r²SCAN's, whose self-interaction tends to spread a carrier. The trapped hole's energy is taken from its orbital, as calculated in the same structure without that carrier. Not all of that study's levels are settled.", "At a charge of −3, its 7 nearest O (at first 2.23 to 2.71 Å away) move about 0.25 Å outwards. At a charge of −2, with one unpaired electron and 85% of the atoms' spin on two O, its 7 nearest O (at first 2.23 to 2.71 Å away) move about 0.25 Å outwards. At a charge of −1, its 7 nearest O (at first 2.23 to 2.71 Å away) move by up to 0.3 Å outwards and 0.5 Å inwards, and two O have formed a bond of 1.54 Å. At a charge of +2, with one unpaired electron and 83% of the atoms' spin on two O, one O atom nearby moves 1.5 Å, and then has 1 O at 1.50 Å, while 2 other O atoms move 0.8 to 0.9 Å towards the site, and 4 atoms have between them formed 2 O–O bonds of 1.39 to 1.50 Å. At a charge of +3, one O atom nearby moves 1.2 Å, and then has 1 O at 1.51 Å, while one other O atom moves 1.2 Å towards the site, and 5 atoms have between them formed 3 O–O bonds of 1.48 to 1.51 Å.", "At a charge of +2, HSE06 leaves a force of 2.3 eV/Å, net of any in the perfect cell, on an atom, so that state might gain up to some tenths of an eV by relaxing. With self-interaction taken out, the study in r²SCAN traps a hole 1.71 eV from the valence-band top, at a charge of −2. Methods can differ by half an eV or more on such a carrier, even on one structure.", "These further numbers aren't settled. By HSE06's own states, at +3, +2, −1, −2 and −3, (+2/−1) lies 1.08 eV above the valence-band top.", "The charge −2 is stable by only 0.03 eV, which is within this method's error, so it may not be stable at all. HSE06 often makes so wide a gap too narrow, by a few tenths of an eV or, in the widest, by over 2 eV, so levels may lie further from one edge or both than is given, and one just inside the true gap may be missed.", "The remaining notes are on the crystal's structure and ground state.", "The crystal lies 27 meV per atom above another structure of this formula, one from the Materials Project in space group Ia-3."]}, "run_times": {"this_property": ["Our DFT code, r²SCAN single point (15 atoms, 60 k-points): 9 s on 4 vCPUs (AMD EPYC).", "Our DFT code, HSE06 single point with band energies (15 atoms, 36 k-points, bands at 4 k-points): 94 s on 16 vCPUs (AMD EPYC).", "Our DFT code, r²SCAN single point with band energies (15 atoms, 108 k-points, bands at 4 k-points): 11 s on 4 vCPUs (AMD EPYC).", "Our DFT code, r²SCAN DFPT Γ-point phonons, permittivity and Born charges with their ground state (15 atoms, 60 k-points, 80-point k-mesh for the field's response in a reduced basis, 192-point k-mesh for the sum of the electric susceptibility): 12 min on 16 vCPUs (Intel Xeon).", "pydefect, finite-size charge corrections, 91 runs: 2 to 7 s each on 4 vCPUs (AMD EPYC), summing to 3.9 min.", "Its runs, timed or not, include those on the perfect crystal, and the semilocal search for the defect's structures."]}}